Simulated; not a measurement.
{"material": "CoAl on β-Ga₂O₃(001)", "family": "contacts to zinc oxide and gallium oxide", "design": {"semiconductor": "beta-Ga2O3", "face": "(001)", "contact": "CoAl"}, "name": "CoAl on β-Ga₂O₃(001)", "semiconductor": "beta-Ga2O3", "semiconductor_face": "(001)", "contact": "CoAl", "contact_structure": "CsCl type", "contact_space_group": "Pm-3m", "spin": "none, so any magnetic order is left out", "terminating_element": null, "segregated_element": null, "method": "Periodic cells of alternating semiconductor and contact, each with two interfaces and its own orientation of the contact, which takes the strain. The learned potential PET-MAD chose each cell's endings and arrangement. The DFT code then relaxed all but the semiconductor's middle in r²SCAN (PAW, 480 eV). A barrier joins r²SCAN's Fermi level to the bulk's HSE06 band edges through the electrostatic potential in that middle. It and the interface energy are means of the cell's two interfaces. The interface energy is against the bulk semiconductor and the strained contact, whose strain energy is the learned potential's, at the chemical potentials given, which are in the middle of any range that is left free, and against the pure element for any added atoms. That with no reservoir has each cell at the potentials that favour it least, of those that the two crystals allow. A relaxation has settled once its forces are under 0.12 eV/Å and the next step promises under 0.03 eV, or once they are under 0.35 eV/Å and two steps have gained under 0.03 eV.", "check_against_measurements": {"summary": "This method failed its comparison with measurements on such contacts. Against published electron barriers of 28 contacts on ZnO and β-Ga₂O₃, it was 0.57 eV off (root mean square), and 0.28 eV too low on average. The difference between two contacts was 0.75 eV off, which is worse than the 0.25 eV of predicting none, as it makes barriers vary with the metal far more than measured ones do. Compounds and interface energies are unchecked. That comparison came before the search was made to favour stoichiometric faces, and a rerun of most of its cases was still worse than predicting none. The calculated gaps of ZnO and β-Ga₂O₃ are only 2.50 and 4.19 eV, against a measured 3.35 (as quoted in Allen's thesis, University of Canterbury, 2008) and 4.88 (as quoted by Mock et al., Physical Review B 96, 245205, 2017), so hole barriers are probably too low. So these values are this method's, and aren't known to be a real contact's.", "properties": {}}, "notes": ["every interface is clean and at 0 K; the search lets the outer 3 to 4 Å of each crystal mix, which for a reactive metal can take up most or all of the contact, as that may be only 11 Å thick", "the search is short and can miss the lowest arrangement, and the barriers have no image lowering or band bending", "the k-mesh is shifted to leave out the zone's centre, so states at a band's very edge aren't sampled; a negative barrier means that the Fermi level lies in the band, and its size is rough", "in choosing the cells, any more or less O than a stoichiometric face has was priced at whichever end of the semiconductor's range of chemical potentials favours it least"], "caution": "Some of these results are doubtful; see the notes after them.", "electron_barrier_eV": -0.03, "hole_barrier_eV": 4.22, "hse06_band_gap_eV": 4.19, "interface_energy_J_per_m2": -1.2, "interface_energy_with_no_reservoir_J_per_m2": 1.07, "values_are": "means over the cells", "cells_without_a_result": 0, "barrier_standard_error_eV": 0.16, "barrier_standard_error_is": "from the 0.27 eV by which such a contact's cells usually scatter", "chemical_potentials_against_the_elements_eV": {"Ga": -2.61, "O": -1.74, "Co": -0.54, "Al": -0.54}, "cells": [{"contact_face": "(100)", "contact_strains_percent": [4.5, -0.7], "area_angstrom2": 74.5, "formula": "Al45Co36Ga64O104", "electron_barrier_eV": -0.02, "hole_barrier_eV": 4.21, "interface_energy_J_per_m2": -0.99, "k_mesh": [4, 2, 1], "largest_force_eV_per_angstrom": 0.03, "relaxation_settled": true, "thickest_mixed_layer_angstrom": 0.0, "contact_atoms": 81, "contact_atoms_over_3.6_angstrom_from_the_semiconductors": 49, "structure_from_the_learned_potential": {"lattice_angstrom": [[-1.519, 6.128, 0.0], [-12.153, 0.0, 0.0], [3.813, -0.754, 36.881]], "species": ["Al", "Al", "Al", "Al", "Al", "Al", "Al", "Al", "Al", "Co", "Co", "Co", "Co", "Co", "Co", "Co", "Co", "Co", "Al", "Al", "Al", "Al", "Al", "Al", "Al", "Al", "Al", "O", "O", "O", "O", "O", "O", "O", "O", "Ga", "O", "Ga", "Ga", "Ga", "O", "O", "O", "Ga", "Ga", "Ga", "Ga", "O", "O", "O", "O", "O", "O", "O", "O", "Ga", "Ga", "Ga", "Ga", "O", "O", "O", "O", "Ga", "Ga", "Ga", "Ga", "O", "O", "O", "O", "O", "O", "O", "O", "Ga", "Ga", "Ga", "Ga", "O", "O", "O", "O", "Ga", "Ga", "Ga", "Ga", "O", "O", "O", "O", "O", "O", "O", "O", "Ga", "Ga", "Ga", "Ga", "O", "O", "O", "O", "Ga", "Ga", "Ga", "Ga", "O", "O", "O", "O", "O", "O", "O", "O", "Ga", "Ga", "Ga", "Ga", "O", "O", "O", "O", "Ga", "Ga", "Ga", "Ga", "O", "O", "O", "O", "O", "O", "O", "O", "Ga", "Ga", "Ga", "Ga", "O", "O", "O", "O", "Ga", "Ga", "Ga", "Ga", "O", "O", "O", "O", "O", "O", "O", "O", "Ga", "Ga", "Ga", "Ga", "O", "O", "O", "O", "Ga", "Ga", "Ga", "Ga", "O", "O", "O", "O", "O", "O", "O", "O", "Ga", "Ga", "Ga", "Ga", "O", "O", "O", "Ga", "Ga", "O", "Ga", "Ga", "O", "O", "O", "O", "O", "O", "O", "O", "Al", "Al", "Al", "Al", "Al", "Al", "Al", "Al", "Al", "Co", "Co", "Co", "Co", "Co", "Co", "Co", "Co", "Co", "Al", "Al", "Al", "Al", "Al", "Al", "Al", "Al", "Al", "Co", "Co", "Co", "Co", "Co", "Co", "Co", "Co", "Co", "Al", "Al", "Al", "Al", "Al", "Al", "Al", "Al", "Al", "Co", "Co", "Co", "Co", "Co", "Co", "Co", "Co", "Co"], "cartesian_positions_angstrom": [[-3.866, 3.419, -15.67], [-0.992, 2.757, -15.654], [-4.535, 0.687, -15.65], [-1.656, 0.054, -15.652], [-7.4, 1.322, -15.63], [-10.247, 2.048, -15.627], [-12.477, 5.493, -15.619], [-6.693, 4.08, -15.619], [-9.549, 4.762, -15.576], [-11.398, 3.81, -14.328], [-2.152, 4.522, -14.297], [-4.933, 5.184, -14.289], [-8.402, 3.01, -14.278], [-5.641, 2.316, -14.228], [-7.776, 5.758, -14.19], [-2.78, 1.702, -14.155], [-9.199, 0.304, -14.157], [-12.034, 1.04, -14.116], [-3.829, 3.44, -12.991], [-1.01, 2.812, -12.991], [-10.227, 2.151, -12.928], [-7.439, 1.252, -12.776], [-6.39, 4.012, -12.697], [-4.534, 0.652, -12.691], [-1.635, 0.056, -12.67], [-12.443, 5.504, -12.462], [-9.071, 4.827, -12.299], [-10.33, 3.62, -11.782], [-13.133, 3.965, -11.626], [-4.852, 3.874, -11.607], [-7.649, 4.074, -11.453], [-7.6, 0.195, -11.052], [-4.55, 0.322, -10.882], [-1.534, 0.062, -10.844], [-10.64, 0.151, -10.82], [-10.633, 3.216, -9.999], [-2.99, 2.341, -9.999], [-1.463, 3.319, -9.981], [-4.575, 3.248, -9.928], [-7.61, 3.246, -9.834], [-12.146, 2.242, -9.838], [-6.108, 2.253, -9.812], [-9.104, 2.231, -9.813], [-6.054, 0.375, -9.635], [-3.033, 0.409, -9.632], [-12.174, 0.367, -9.594], [-9.141, 0.364, -9.588], [-10.604, 4.675, -8.901], [-4.58, 4.702, -8.819], [-1.522, 4.702, -8.804], [-7.592, 4.736, -8.787], [-7.606, 0.587, -8.196], [-4.536, 0.63, -8.187], [-1.531, 0.613, -8.182], [-10.625, 0.583, -8.142], [-3.051, 4.885, -7.392], [-6.069, 4.903, -7.378], [-9.104, 4.884, -7.38], [-12.164, 4.88, -7.371], [-3.044, 2.946, -7.2], [-12.148, 2.949, -7.169], [-6.086, 2.952, -7.157], [-9.104, 2.947, -7.163], [-1.523, 1.942, -6.829], [-7.593, 1.917, -6.823], [-4.561, 1.943, -6.822], [-10.629, 1.937, -6.82], [-1.533, 5.231, -6.261], [-10.63, 5.215, -6.275], [-7.591, 5.258, -6.254], [-4.555, 5.241, -6.258], [-10.633, 1.487, -5.056], [-7.598, 1.477, -5.058], [-4.557, 1.493, -5.059], [-1.52, 1.497, -5.063], [-1.519, 4.751, -4.484], [-10.634, 4.751, -4.484], [-7.596, 4.751, -4.484], [-4.557, 4.751, -4.484], [-12.153, 3.757, -4.196], [-9.115, 3.757, -4.196], [-6.076, 3.757, -4.196], [-3.038, 3.757, -4.196], [-12.153, 1.848, -3.866], [-9.115, 1.848, -3.866], [-6.076, 1.848, -3.866], [-3.038, 1.848, -3.866], [-1.519, 6.085, -3.178], [-10.634, 6.085, -3.178], [-7.596, 6.085, -3.178], [-4.557, 6.085, -3.178], [-10.634, 2.013, -2.462], [-7.596, 2.013, -2.462], [-4.557, 2.013, -2.462], [-1.519, 2.013, -2.462], [-10.634, 0.123, -1.775], [-7.596, 0.123, -1.775], [-4.557, 0.123, -1.775], [-1.519, 0.123, -1.775], [-12.153, 4.341, -1.445], [-9.115, 4.341, -1.445], [-6.076, 4.341, -1.445], [-3.038, 4.341, -1.445], [-10.634, 3.348, -1.156], [-7.596, 3.348, -1.156], [-4.557, 3.348, -1.156], [-1.519, 3.348, -1.156], [-12.153, 0.476, -0.616], [-9.115, 0.476, -0.616], [-6.076, 0.476, -0.616], [-3.038, 0.476, -0.616], [-10.634, 2.88, 0.616], [-7.596, 2.88, 0.616], [-4.557, 2.88, 0.616], [-1.519, 2.88, 0.616], [-12.153, 0.008, 1.156], [-9.115, 0.008, 1.156], [-6.076, 0.008, 1.156], [-3.038, 0.008, 1.156], [-12.153, 5.143, 1.445], [-9.115, 5.143, 1.445], [-6.076, 5.143, 1.445], [-3.038, 5.143, 1.445], [-12.153, 3.233, 1.775], [-9.115, 3.233, 1.775], [-6.076, 3.233, 1.775], [-3.038, 3.233, 1.775], [-12.153, 1.343, 2.462], [-9.115, 1.343, 2.462], [-6.076, 1.343, 2.462], [-3.038, 1.343, 2.462], [-10.634, 3.399, 3.178], [-7.596, 3.399, 3.178], [-4.557, 3.399, 3.178], [-1.519, 3.399, 3.178], [-10.634, 1.509, 3.866], [-7.596, 1.509, 3.866], [-4.557, 1.509, 3.866], [-1.519, 1.509, 3.866], [-12.153, 5.727, 4.196], [-9.115, 5.727, 4.196], [-6.076, 5.727, 4.196], [-3.038, 5.727, 4.196], [-10.634, 4.734, 4.484], [-7.596, 4.734, 4.484], [-4.557, 4.734, 4.484], [-1.519, 4.734, 4.484], [-12.154, 1.864, 5.059], [-9.112, 1.88, 5.058], [-6.078, 1.87, 5.057], [-3.038, 1.86, 5.063], [-10.639, 4.227, 6.254], [-7.601, 4.27, 6.275], [-4.544, 4.254, 6.261], [-1.521, 4.243, 6.258], [-12.148, 1.415, 6.822], [-6.08, 1.42, 6.821], [-3.033, 1.415, 6.829], [-9.116, 1.44, 6.824], [-10.623, 0.405, 7.155], [-4.561, 0.408, 7.167], [-7.606, 0.409, 7.163], [-1.512, 0.411, 7.198], [-6.066, 4.605, 7.371], [-9.127, 4.601, 7.38], [-12.161, 4.582, 7.378], [-3.026, 4.6, 7.392], [-6.086, 2.775, 8.142], [-3.024, 2.744, 8.181], [-12.175, 2.728, 8.186], [-9.102, 2.77, 8.195], [-10.638, 4.751, 8.786], [-4.554, 4.783, 8.802], [-1.497, 4.782, 8.819], [-7.624, 4.81, 8.901], [-7.57, 2.993, 9.588], [-4.537, 2.99, 9.592], [-1.525, 2.947, 9.632], [-10.658, 2.981, 9.633], [-7.604, 1.125, 9.813], [-10.6, 1.103, 9.809], [-4.563, 1.115, 9.837], [-9.099, 0.111, 9.837], [-12.133, 0.108, 9.929], [-1.566, 1.014, 9.998], [-3.094, 0.037, 9.98], [-6.076, 0.14, 10.002], [-6.071, 3.204, 10.819], [-3.024, 3.296, 10.842], [-12.16, 3.031, 10.879], [-9.11, 3.159, 11.052], [-10.579, 5.404, 11.451], [-13.37, 5.611, 11.608], [-5.104, 5.52, 11.622], [-7.9, 5.863, 11.783], [-9.156, 4.655, 12.297], [-5.785, 3.98, 12.457], [-2.922, 3.297, 12.668], [-12.177, 2.706, 12.686], [-11.835, 5.473, 12.696], [-9.272, 2.104, 12.773], [-6.486, 1.204, 12.926], [-3.548, 0.544, 12.987], [-2.246, 6.043, 12.987], [-4.68, 2.314, 14.117], [-7.516, 3.05, 14.156], [-1.778, 1.651, 14.159], [-10.457, 3.724, 14.188], [-11.072, 1.038, 14.229], [-8.309, 0.344, 14.276], [-1.145, 4.3, 14.287], [-3.927, 4.962, 14.293], [-6.833, 5.674, 14.324], [-8.681, 4.721, 15.573], [-11.538, 5.403, 15.617], [-5.753, 3.991, 15.617], [-6.465, 1.307, 15.625], [-9.312, 2.034, 15.628], [-2.903, 3.302, 15.649], [-12.177, 2.668, 15.648], [-3.567, 0.598, 15.651], [-2.212, 6.064, 15.668], [-1.129, 4.359, 17.062], [-3.999, 5.026, 17.064], [-6.878, 5.715, 17.047], [-8.23, 0.29, 17.05], [-11.087, 0.974, 17.053], [-1.806, 1.631, 17.046], [-4.678, 2.306, 17.038], [-7.543, 3.021, 17.037], [-10.414, 3.705, 17.044], [-12.188, 2.668, 18.439], [-2.905, 3.331, 18.445], [-5.773, 4.015, 18.445], [-8.645, 4.715, 18.434], [-11.514, 5.398, 18.434], [-2.231, 6.061, 18.441], [-3.587, 0.602, 18.443], [-6.45, 1.301, 18.44], [-9.313, 1.999, 18.436], [-1.135, 4.37, 19.819], [-4.003, 5.024, 19.836], [-6.874, 5.708, 19.844], [-8.22, 0.295, 19.842], [-11.092, 0.97, 19.835], [-1.811, 1.626, 19.827], [-4.668, 2.31, 19.83], [-7.539, 3.013, 19.834], [-10.418, 3.703, 19.816]]}, "structure_relaxed_in_r2scan": {"lattice_angstrom": [[-1.519, 6.128, 0.0], [-12.153, 0.0, 0.0], [3.817, -0.791, 36.897]], "species": ["Al", "Al", "Al", "Al", "Al", "Al", "Al", "Al", "Al", "Co", "Co", "Co", "Co", "Co", "Co", "Co", "Co", "Co", "Al", "Al", "Al", "Al", "Al", "Al", "Al", "Al", "Al", "O", "O", "O", "O", "O", "O", "O", "O", "Ga", "O", "Ga", "Ga", "Ga", "O", "O", "O", "Ga", "Ga", "Ga", "Ga", "O", "O", "O", "O", "O", "O", "O", "O", "Ga", "Ga", "Ga", "Ga", "O", "O", "O", "O", "Ga", "Ga", "Ga", "Ga", "O", "O", "O", "O", "O", "O", "O", "O", "Ga", "Ga", "Ga", "Ga", "O", "O", "O", "O", "Ga", "Ga", "Ga", "Ga", "O", "O", "O", "O", "O", "O", "O", "O", "Ga", "Ga", "Ga", "Ga", "O", "O", "O", "O", "Ga", "Ga", "Ga", "Ga", "O", "O", "O", "O", "O", "O", "O", "O", "Ga", "Ga", "Ga", "Ga", "O", "O", "O", "O", "Ga", "Ga", "Ga", "Ga", "O", "O", "O", "O", "O", "O", "O", "O", "Ga", "Ga", "Ga", "Ga", "O", "O", "O", "O", "Ga", "Ga", "Ga", "Ga", "O", "O", "O", "O", "O", "O", "O", "O", "Ga", "Ga", "Ga", "Ga", "O", "O", "O", "O", "Ga", "Ga", "Ga", "Ga", "O", "O", "O", "O", "O", "O", "O", "O", "Ga", "Ga", "Ga", "Ga", "O", "O", "O", "Ga", "Ga", "O", "Ga", "Ga", "O", "O", "O", "O", "O", "O", "O", "O", "Al", "Al", "Al", "Al", "Al", "Al", "Al", "Al", "Al", "Co", "Co", "Co", "Co", "Co", "Co", "Co", "Co", "Co", "Al", "Al", "Al", "Al", "Al", "Al", "Al", "Al", "Al", "Co", "Co", "Co", "Co", "Co", "Co", "Co", "Co", "Co", "Al", "Al", "Al", "Al", "Al", "Al", "Al", "Al", "Al", "Co", "Co", "Co", "Co", "Co", "Co", "Co", "Co", "Co"], "cartesian_positions_angstrom": [[-3.86, 3.443, -15.667], [-0.99, 2.782, -15.66], [-4.532, 0.705, -15.647], [-1.652, 0.073, -15.651], [-7.41, 1.344, -15.628], [-10.256, 2.082, -15.627], [-12.484, 5.521, -15.631], [-6.695, 4.101, -15.619], [-9.564, 4.786, -15.576], [-11.423, 3.85, -14.341], [-2.14, 4.548, -14.281], [-4.926, 5.207, -14.276], [-8.413, 3.046, -14.262], [-5.636, 2.332, -14.231], [-7.774, 5.777, -14.186], [-2.773, 1.72, -14.161], [-9.222, 0.332, -14.141], [-12.044, 1.064, -14.119], [-3.83, 3.46, -13.006], [-0.997, 2.848, -13.006], [-10.251, 2.228, -12.956], [-7.442, 1.273, -12.856], [-6.407, 4.025, -12.737], [-4.535, 0.658, -12.716], [-1.626, 0.083, -12.684], [-12.418, 5.51, -12.488], [-9.075, 4.815, -12.343], [-10.278, 3.598, -11.705], [-13.132, 3.955, -11.606], [-4.849, 3.857, -11.608], [-7.624, 4.12, -11.446], [-7.613, 0.177, -10.976], [-4.547, 0.359, -10.877], [-1.537, 0.088, -10.832], [-10.643, 0.12, -10.79], [-10.622, 3.202, -9.964], [-2.991, 2.349, -9.906], [-1.458, 3.312, -9.983], [-4.582, 3.238, -9.943], [-7.611, 3.245, -9.875], [-12.142, 2.245, -9.756], [-6.112, 2.256, -9.732], [-9.095, 2.229, -9.706], [-6.07, 0.361, -9.68], [-3.037, 0.412, -9.646], [-12.17, 0.36, -9.616], [-9.123, 0.348, -9.625], [-10.615, 4.668, -8.847], [-4.579, 4.695, -8.807], [-1.527, 4.695, -8.781], [-7.591, 4.724, -8.774], [-7.605, 0.578, -8.149], [-4.528, 0.62, -8.159], [-1.535, 0.604, -8.152], [-10.626, 0.58, -8.11], [-3.05, 4.889, -7.403], [-6.07, 4.908, -7.394], [-9.104, 4.893, -7.383], [-12.16, 4.889, -7.381], [-3.044, 2.953, -7.126], [-12.149, 2.958, -7.096], [-6.085, 2.962, -7.086], [-9.106, 2.962, -7.081], [-1.521, 1.94, -6.833], [-7.594, 1.919, -6.83], [-4.563, 1.94, -6.827], [-10.628, 1.935, -6.822], [-1.532, 5.232, -6.243], [-10.631, 5.223, -6.25], [-7.587, 5.258, -6.237], [-4.556, 5.238, -6.244], [-10.633, 1.498, -5.032], [-7.597, 1.493, -5.036], [-4.556, 1.504, -5.037], [-1.52, 1.507, -5.041], [-1.519, 4.751, -4.484], [-10.634, 4.751, -4.484], [-7.596, 4.751, -4.484], [-4.557, 4.751, -4.484], [-12.153, 3.757, -4.196], [-9.115, 3.757, -4.196], [-6.076, 3.757, -4.196], [-3.038, 3.757, -4.196], [-12.153, 1.848, -3.866], [-9.115, 1.848, -3.866], [-6.076, 1.848, -3.866], [-3.038, 1.848, -3.866], [-1.519, 6.085, -3.178], [-10.634, 6.085, -3.178], [-7.596, 6.085, -3.178], [-4.557, 6.085, -3.178], [-10.634, 2.013, -2.462], [-7.596, 2.013, -2.462], [-4.557, 2.013, -2.462], [-1.519, 2.013, -2.462], [-10.634, 0.123, -1.775], [-7.596, 0.123, -1.775], [-4.557, 0.123, -1.775], [-1.519, 0.123, -1.775], [-12.153, 4.341, -1.445], [-9.115, 4.341, -1.445], [-6.076, 4.341, -1.445], [-3.038, 4.341, -1.445], [-10.634, 3.348, -1.156], [-7.596, 3.348, -1.156], [-4.557, 3.348, -1.156], [-1.519, 3.348, -1.156], [-12.153, 0.476, -0.616], [-9.115, 0.476, -0.616], [-6.076, 0.476, -0.616], [-3.038, 0.476, -0.616], [-10.634, 2.88, 0.616], [-7.596, 2.88, 0.616], [-4.557, 2.88, 0.616], [-1.519, 2.88, 0.616], [-12.153, 0.008, 1.156], [-9.115, 0.008, 1.156], [-6.076, 0.008, 1.156], [-3.038, 0.008, 1.156], [-12.153, 5.143, 1.445], [-9.115, 5.143, 1.445], [-6.076, 5.143, 1.445], [-3.038, 5.143, 1.445], [-12.153, 3.233, 1.775], [-9.115, 3.233, 1.775], [-6.076, 3.233, 1.775], [-3.038, 3.233, 1.775], [-12.153, 1.343, 2.462], [-9.115, 1.343, 2.462], [-6.076, 1.343, 2.462], [-3.038, 1.343, 2.462], [-10.634, 3.399, 3.178], [-7.596, 3.399, 3.178], [-4.557, 3.399, 3.178], [-1.519, 3.399, 3.178], [-10.634, 1.509, 3.866], [-7.596, 1.509, 3.866], [-4.557, 1.509, 3.866], [-1.519, 1.509, 3.866], [-12.153, 5.727, 4.196], [-9.115, 5.727, 4.196], [-6.076, 5.727, 4.196], [-3.038, 5.727, 4.196], [-10.634, 4.734, 4.484], [-7.596, 4.734, 4.484], [-4.557, 4.734, 4.484], [-1.519, 4.734, 4.484], [-12.154, 1.852, 5.037], [-9.113, 1.863, 5.035], [-6.077, 1.858, 5.032], [-3.037, 1.849, 5.04], [-10.643, 4.227, 6.237], [-7.598, 4.262, 6.25], [-4.545, 4.252, 6.243], [-1.521, 4.246, 6.244], [-12.147, 1.416, 6.826], [-6.083, 1.421, 6.821], [-3.036, 1.416, 6.832], [-9.116, 1.437, 6.829], [-10.625, 0.394, 7.085], [-4.561, 0.398, 7.094], [-7.605, 0.394, 7.08], [-1.514, 0.403, 7.125], [-6.07, 4.595, 7.38], [-9.126, 4.591, 7.383], [-12.159, 4.576, 7.394], [-3.026, 4.596, 7.402], [-6.084, 2.776, 8.109], [-3.022, 2.752, 8.151], [-12.183, 2.735, 8.158], [-9.105, 2.778, 8.148], [-10.639, 4.76, 8.774], [-4.549, 4.79, 8.78], [-1.497, 4.789, 8.806], [-7.615, 4.816, 8.847], [-7.588, 3.009, 9.624], [-4.541, 2.997, 9.615], [-1.521, 2.944, 9.645], [-10.64, 2.996, 9.679], [-7.615, 1.128, 9.704], [-10.598, 1.101, 9.732], [-4.569, 1.113, 9.755], [-9.099, 0.112, 9.874], [-12.128, 0.118, 9.941], [-1.566, 1.008, 9.905], [-3.099, 0.045, 9.981], [-6.088, 0.155, 9.963], [-6.068, 3.237, 10.79], [-3.021, 3.27, 10.83], [-12.163, 2.997, 10.875], [-9.099, 3.178, 10.976], [-10.605, 5.365, 11.445], [-13.38, 5.628, 11.607], [-5.099, 5.531, 11.605], [-7.952, 5.889, 11.704], [-9.154, 4.673, 12.343], [-5.813, 3.977, 12.487], [-2.932, 3.276, 12.682], [-12.177, 2.701, 12.714], [-11.822, 5.462, 12.736], [-9.27, 2.087, 12.851], [-6.461, 1.133, 12.954], [-3.561, 0.512, 13.004], [-2.248, 6.028, 13.004], [-4.668, 2.296, 14.116], [-7.491, 3.03, 14.138], [-1.785, 1.64, 14.159], [-10.457, 3.711, 14.184], [-11.076, 1.029, 14.228], [-8.299, 0.315, 14.259], [-1.151, 4.281, 14.273], [-3.937, 4.94, 14.278], [-6.808, 5.638, 14.339], [-8.667, 4.704, 15.574], [-11.535, 5.388, 15.617], [-5.747, 3.968, 15.629], [-6.456, 1.28, 15.624], [-9.302, 2.017, 15.626], [-2.907, 3.288, 15.649], [-12.18, 2.656, 15.645], [-3.568, 0.579, 15.658], [-2.217, 6.046, 15.664], [-1.131, 4.348, 17.064], [-3.997, 5.016, 17.073], [-6.876, 5.704, 17.071], [-8.23, 0.272, 17.057], [-11.09, 0.957, 17.054], [-1.805, 1.618, 17.047], [-4.673, 2.292, 17.043], [-7.541, 2.999, 17.032], [-10.415, 3.687, 17.04], [-12.184, 2.653, 18.443], [-2.904, 3.318, 18.454], [-5.774, 4.002, 18.456], [-8.64, 4.699, 18.439], [-11.51, 5.382, 18.441], [-2.229, 6.048, 18.452], [-3.585, 0.59, 18.458], [-6.447, 1.286, 18.448], [-9.31, 1.983, 18.437], [-1.129, 4.352, 19.831], [-3.999, 5.013, 19.856], [-6.873, 5.701, 19.863], [-8.222, 0.28, 19.852], [-11.089, 0.954, 19.848], [-1.805, 1.615, 19.841], [-4.665, 2.3, 19.838], [-7.538, 2.996, 19.824], [-10.417, 3.684, 19.823]]}}, {"contact_face": "(100)", "contact_strains_percent": [-3.0, -3.8], "area_angstrom2": 74.5, "formula": "Al49Co40Ga65O104", "electron_barrier_eV": -0.06, "hole_barrier_eV": 4.25, "interface_energy_J_per_m2": -0.59, "k_mesh": [4, 2, 1], "largest_force_eV_per_angstrom": 0.026, "relaxation_settled": true, "thickest_mixed_layer_angstrom": 0.6, "contact_atoms": 89, "contact_atoms_over_3.6_angstrom_from_the_semiconductors": 52, "structure_from_the_learned_potential": {"lattice_angstrom": [[-6.077, 0.0, 0.0], [0.0, -12.256, 0.0], [2.344, 5.219, 37.55]], "species": ["Al", "Al", "Al", "Al", "Al", "Al", "Al", "Al", "Al", "Al", "Co", "Co", "Co", "Co", "Co", "Co", "Co", "Co", "Co", "Co", "Al", "Al", "Al", "Al", "Al", "Al", "Al", "Al", "Al", "Al", "O", "O", "O", "O", "O", "O", "O", "O", "Ga", "O", "Ga", "Ga", "Ga", "O", "O", "Ga", "Ga", "O", "Ga", "Ga", "O", "O", "O", "O", "O", "O", "O", "O", "Ga", "Ga", "Ga", "Ga", "O", "O", "O", "O", "Ga", "Ga", "Ga", "Ga", "O", "O", "O", "O", "O", "O", "O", "O", "Ga", "Ga", "Ga", "Ga", "O", "O", "O", "O", "Ga", "Ga", "Ga", "Ga", "O", "O", "O", "O", "O", "O", "O", "O", "Ga", "Ga", "Ga", "Ga", "O", "O", "O", "O", "Ga", "Ga", "Ga", "Ga", "O", "O", "O", "O", "O", "O", "O", "O", "Ga", "Ga", "Ga", "Ga", "O", "O", "O", "O", "Ga", "Ga", "Ga", "Ga", "O", "O", "O", "O", "O", "O", "O", "O", "Ga", "Ga", "Ga", "Ga", "O", "O", "O", "O", "Ga", "Ga", "Ga", "Ga", "O", "O", "O", "O", "O", "O", "O", "O", "Ga", "Ga", "Ga", "Ga", "O", "O", "O", "O", "Ga", "Ga", "Ga", "Ga", "O", "O", "O", "O", "O", "O", "O", "O", "Ga", "Ga", "Ga", "Ga", "O", "O", "O", "Ga", "O", "Ga", "Ga", "Ga", "O", "O", "O", "O", "O", "O", "O", "O", "Al", "Al", "Al", "Al", "Al", "Al", "Al", "Ga", "Al", "Al", "Co", "Co", "Co", "Co", "Co", "Co", "Co", "Co", "Co", "Co", "Al", "Al", "Al", "Al", "Al", "Al", "Al", "Al", "Al", "Al", "Co", "Co", "Co", "Co", "Co", "Co", "Co", "Co", "Co", "Co", "Al", "Al", "Al", "Al", "Al", "Al", "Al", "Al", "Al", "Al", "Co", "Co", "Co", "Co", "Co", "Co", "Co", "Co", "Co", "Co"], "cartesian_positions_angstrom": [[-3.993, -8.765, -15.903], [-1.57, -7.516, -15.884], [-0.323, -10.014, -15.863], [-2.75, -11.246, -15.856], [-5.209, -6.279, -15.85], [-5.177, -0.176, -15.841], [-3.977, -2.641, -15.819], [-1.549, -1.41, -15.811], [-2.758, -5.072, -15.815], [-0.309, -3.852, -15.806], [-5.818, -8.122, -14.501], [-2.194, -9.415, -14.483], [-5.777, -1.942, -14.388], [-3.404, -6.9, -14.397], [-2.138, -3.281, -14.378], [-3.354, -0.766, -14.342], [-0.885, -11.852, -14.273], [-4.577, -10.621, -14.276], [-0.931, -5.7, -14.24], [-4.585, -4.548, -14.188], [-3.998, -8.754, -13.103], [-1.596, -7.595, -13.093], [-3.952, -2.639, -13.037], [-0.395, -9.852, -12.995], [-0.348, -3.754, -12.946], [-2.668, -11.25, -12.876], [-2.789, -5.204, -12.714], [-5.137, -0.118, -12.696], [-5.289, -6.477, -12.49], [-1.694, -1.354, -12.417], [-1.151, -8.654, -11.726], [-0.419, -2.441, -11.636], [-4.462, -7.988, -11.587], [-3.094, -2.224, -11.552], [-2.013, -12.079, -11.278], [-2.916, -5.7, -10.93], [-4.868, -12.235, -10.858], [-5.934, -5.912, -10.848], [-4.623, -8.912, -10.028], [-3.14, -10.004, -10.028], [-1.581, -9.038, -9.998], [-0.015, -2.844, -9.908], [-3.018, -2.917, -9.888], [-0.016, -9.997, -9.884], [-4.58, -3.812, -9.811], [-3.19, -11.932, -9.745], [-1.43, -5.741, -9.661], [-1.495, -3.852, -9.624], [-4.487, -5.702, -9.567], [-6.046, -11.816, -9.406], [-1.552, -7.557, -8.926], [-3.059, -1.41, -8.824], [-4.545, -7.548, -8.819], [-0.052, -1.413, -8.787], [-1.536, -11.627, -8.25], [-3.053, -5.528, -8.155], [-4.546, -11.646, -8.162], [0.004, -5.543, -8.143], [-3.031, -7.375, -7.409], [-1.542, -1.244, -7.38], [-6.058, -7.371, -7.39], [-4.558, -1.255, -7.35], [-3.02, -9.321, -7.24], [-6.07, -9.316, -7.204], [-4.573, -3.177, -7.139], [-1.542, -3.158, -7.07], [-1.512, -10.317, -6.838], [-0.024, -4.198, -6.812], [-3.053, -4.204, -6.805], [-4.539, -10.286, -6.816], [-4.543, -7.057, -6.264], [-3.043, -0.857, -6.257], [-1.514, -7.063, -6.285], [-0.012, -0.859, -6.262], [-4.554, -10.754, -5.064], [-3.044, -4.659, -5.047], [-1.52, -10.759, -5.074], [-0.001, -4.654, -5.051], [-4.557, -7.505, -4.484], [-3.038, -1.377, -4.484], [-1.519, -7.505, -4.484], [0.0, -1.377, -4.484], [-4.557, -2.371, -4.196], [-3.038, -8.498, -4.196], [-1.519, -2.371, -4.196], [0.0, -8.498, -4.196], [-4.557, -4.28, -3.866], [-3.038, -10.408, -3.866], [-1.519, -4.28, -3.866], [0.0, -10.408, -3.866], [-4.557, -6.171, -3.178], [-3.038, -0.043, -3.178], [-1.519, -6.171, -3.178], [0.0, -0.043, -3.178], [-4.557, -10.242, -2.462], [-3.038, -4.115, -2.462], [-1.519, -10.242, -2.462], [0.0, -4.115, -2.462], [-4.557, -12.133, -1.775], [-3.038, -6.005, -1.775], [-1.519, -12.133, -1.775], [0.0, -6.005, -1.775], [-4.557, -1.787, -1.445], [-3.038, -7.915, -1.445], [-1.519, -1.787, -1.445], [0.0, -7.915, -1.445], [-4.557, -8.908, -1.156], [-3.038, -2.78, -1.156], [-1.519, -8.908, -1.156], [0.0, -2.78, -1.156], [-4.557, -5.652, -0.616], [-3.038, -11.78, -0.616], [-1.519, -5.652, -0.616], [0.0, -11.78, -0.616], [-4.557, -9.376, 0.616], [-3.038, -3.248, 0.616], [-1.519, -9.376, 0.616], [0.0, -3.248, 0.616], [-4.557, -6.119, 1.156], [-3.038, -12.247, 1.156], [-1.519, -6.119, 1.156], [0.0, -12.247, 1.156], [-4.557, -0.985, 1.445], [-3.038, -7.113, 1.445], [-1.519, -0.985, 1.445], [0.0, -7.113, 1.445], [-4.557, -2.894, 1.775], [-3.038, -9.022, 1.775], [-1.519, -2.894, 1.775], [0.0, -9.022, 1.775], [-4.557, -4.785, 2.462], [-3.038, -10.913, 2.462], [-1.519, -4.785, 2.462], [0.0, -10.913, 2.462], [-4.557, -8.857, 3.178], [-3.038, -2.729, 3.178], [-1.519, -8.857, 3.178], [0.0, -2.729, 3.178], [-4.557, -10.747, 3.866], [-3.038, -4.619, 3.866], [-1.519, -10.747, 3.866], [0.0, -4.619, 3.866], [-4.557, -0.401, 4.196], [-3.038, -6.529, 4.196], [-1.519, -0.401, 4.196], [0.0, -6.529, 4.196], [-4.557, -7.522, 4.484], [-3.038, -1.394, 4.484], [-1.519, -7.522, 4.484], [0.0, -1.394, 4.484], [-4.554, -4.264, 5.066], [-3.038, -10.384, 5.066], [-1.517, -4.247, 5.051], [-0.005, -10.388, 5.049], [-4.539, -8.01, 6.256], [-3.039, -1.867, 6.285], [-1.52, -8.002, 6.263], [-0.016, -1.874, 6.267], [-0.022, -10.879, 6.792], [-1.505, -4.679, 6.812], [-3.044, -10.839, 6.826], [-4.536, -4.697, 6.838], [-4.564, -11.853, 7.152], [-3.01, -5.704, 7.17], [-6.07, -5.7, 7.166], [-1.54, -11.85, 7.192], [0.004, -7.621, 7.341], [-3.017, -7.631, 7.388], [-4.571, -1.536, 7.392], [-1.526, -1.536, 7.423], [-0.026, -9.497, 8.097], [-4.544, -3.361, 8.177], [-1.51, -3.402, 8.208], [-3.014, -9.509, 8.22], [-4.529, -7.472, 8.752], [-0.01, -1.352, 8.814], [-1.505, -7.471, 8.846], [-2.994, -1.341, 8.914], [-4.609, -9.347, 9.319], [-0.03, -3.18, 9.609], [-3.11, -3.161, 9.682], [-1.356, -9.234, 9.727], [-4.508, -11.167, 9.77], [-3.102, -5.072, 9.895], [-5.995, -5.082, 9.898], [-1.511, -5.949, 9.883], [-1.398, -11.156, 9.91], [-2.952, -12.105, 9.971], [-5.986, -12.215, 9.994], [-4.548, -6.17, 10.04], [-5.78, -9.018, 10.781], [-4.652, -2.85, 10.861], [-1.588, -3.099, 10.92], [-2.378, -9.071, 11.341], [-1.38, -6.57, 11.59], [-4.262, -7.106, 11.592], [-6.072, -0.758, 11.623], [-3.305, -0.034, 11.745], [-2.71, -7.468, 12.44], [-5.211, -2.209, 12.497], [-5.289, -8.452, 12.49], [-1.67, -3.451, 12.721], [-1.664, -9.722, 12.916], [-3.994, -11.03, 12.985], [-0.481, -5.989, 13.021], [-4.074, -4.784, 13.078], [-0.384, -12.163, 13.123], [-2.816, -1.038, 13.126], [-5.942, -4.065, 14.225], [-5.859, -10.255, 14.261], [-3.493, -9.053, 14.304], [-3.481, -2.889, 14.324], [-1.004, -7.879, 14.33], [-2.267, -5.346, 14.379], [-4.691, -6.642, 14.406], [-1.014, -1.739, 14.426], [-2.199, -11.485, 14.496], [-4.659, -0.503, 14.528], [-2.835, -7.227, 15.803], [-0.425, -5.989, 15.826], [-1.651, -3.555, 15.851], [-5.281, -8.446, 15.84], [-4.096, -4.768, 15.851], [-1.632, -9.64, 15.859], [-5.281, -2.338, 15.885], [-4.068, -10.871, 15.881], [-0.402, -12.113, 15.917], [-2.83, -1.102, 15.922], [-4.67, -0.474, 17.359], [-2.234, -11.489, 17.342], [-5.883, -10.264, 17.34], [-3.462, -2.942, 17.339], [-1.023, -1.719, 17.354], [-4.671, -6.612, 17.313], [-2.243, -5.388, 17.312], [-5.893, -4.164, 17.33], [-3.458, -9.045, 17.329], [-1.026, -7.832, 17.324], [-0.418, -12.109, 18.79], [-4.062, -10.881, 18.793], [-1.633, -9.661, 18.794], [-5.283, -2.318, 18.792], [-2.851, -1.084, 18.787], [-0.416, -6.004, 18.768], [-4.066, -4.781, 18.774], [-1.638, -3.551, 18.782], [-5.277, -8.442, 18.786], [-2.847, -7.224, 18.771], [-4.673, -0.459, 20.238], [-2.241, -11.499, 20.243], [-5.885, -10.281, 20.249], [-3.463, -2.929, 20.216], [-1.032, -1.684, 20.226], [-4.662, -6.619, 20.229], [-2.241, -5.398, 20.224], [-5.89, -4.173, 20.224], [-3.453, -9.054, 20.244], [-1.018, -7.834, 20.235]]}, "structure_relaxed_in_r2scan": {"lattice_angstrom": [[-6.077, 0.0, 0.0], [0.0, -12.256, 0.0], [2.337, 5.213, 37.548]], "species": ["Al", "Al", "Al", "Al", "Al", "Al", "Al", "Al", "Al", "Al", "Co", "Co", "Co", "Co", "Co", "Co", "Co", "Co", "Co", "Co", "Al", "Al", "Al", "Al", "Al", "Al", "Al", "Al", "Al", "Al", "O", "O", "O", "O", "O", "O", "O", "O", "Ga", "O", "Ga", "Ga", "Ga", "O", "O", "Ga", "Ga", "O", "Ga", "Ga", "O", "O", "O", "O", "O", "O", "O", "O", "Ga", "Ga", "Ga", "Ga", "O", "O", "O", "O", "Ga", "Ga", "Ga", "Ga", "O", "O", "O", "O", "O", "O", "O", "O", "Ga", "Ga", "Ga", "Ga", "O", "O", "O", "O", "Ga", "Ga", "Ga", "Ga", "O", "O", "O", "O", "O", "O", "O", "O", "Ga", "Ga", "Ga", "Ga", "O", "O", "O", "O", "Ga", "Ga", "Ga", "Ga", "O", "O", "O", "O", "O", "O", "O", "O", "Ga", "Ga", "Ga", "Ga", "O", "O", "O", "O", "Ga", "Ga", "Ga", "Ga", "O", "O", "O", "O", "O", "O", "O", "O", "Ga", "Ga", "Ga", "Ga", "O", "O", "O", "O", "Ga", "Ga", "Ga", "Ga", "O", "O", "O", "O", "O", "O", "O", "O", "Ga", "Ga", "Ga", "Ga", "O", "O", "O", "O", "Ga", "Ga", "Ga", "Ga", "O", "O", "O", "O", "O", "O", "O", "O", "Ga", "Ga", "Ga", "Ga", "O", "O", "O", "Ga", "O", "Ga", "Ga", "Ga", "O", "O", "O", "O", "O", "O", "O", "O", "Al", "Al", "Al", "Al", "Al", "Al", "Al", "Ga", "Al", "Al", "Co", "Co", "Co", "Co", "Co", "Co", "Co", "Co", "Co", "Co", "Al", "Al", "Al", "Al", "Al", "Al", "Al", "Al", "Al", "Al", "Co", "Co", "Co", "Co", "Co", "Co", "Co", "Co", "Co", "Co", "Al", "Al", "Al", "Al", "Al", "Al", "Al", "Al", "Al", "Al", "Co", "Co", "Co", "Co", "Co", "Co", "Co", "Co", "Co", "Co"], "cartesian_positions_angstrom": [[-3.987, -8.758, -15.879], [-1.562, -7.515, -15.864], [-0.321, -10.002, -15.843], [-2.742, -11.238, -15.836], [-5.206, -6.276, -15.836], [-5.176, -0.171, -15.826], [-3.974, -2.628, -15.799], [-1.543, -1.403, -15.792], [-2.755, -5.067, -15.799], [-0.31, -3.838, -15.789], [-5.806, -8.108, -14.475], [-2.189, -9.408, -14.458], [-5.777, -1.938, -14.36], [-3.4, -6.892, -14.383], [-2.139, -3.267, -14.36], [-3.35, -0.756, -14.324], [-0.882, -11.842, -14.262], [-4.57, -10.612, -14.277], [-0.928, -5.692, -14.239], [-4.586, -4.534, -14.192], [-3.994, -8.739, -13.097], [-1.586, -7.591, -13.093], [-3.942, -2.632, -13.037], [-0.381, -9.846, -13.012], [-0.348, -3.746, -12.965], [-2.658, -11.248, -12.892], [-2.783, -5.202, -12.742], [-5.14, -0.113, -12.726], [-5.287, -6.447, -12.544], [-1.686, -1.371, -12.486], [-1.132, -8.637, -11.703], [-0.436, -2.472, -11.62], [-4.403, -7.982, -11.558], [-3.113, -2.193, -11.536], [-1.987, -12.064, -11.239], [-2.879, -5.665, -10.898], [-4.899, -12.225, -10.847], [-5.89, -5.922, -10.824], [-4.644, -8.917, -10.038], [-3.16, -10.011, -9.934], [-1.61, -9.035, -10.009], [0.004, -2.85, -9.916], [-2.991, -2.923, -9.908], [-0.042, -9.974, -9.787], [-4.558, -3.806, -9.726], [-3.243, -11.957, -9.818], [-1.374, -5.738, -9.683], [-1.476, -3.847, -9.551], [-4.425, -5.709, -9.608], [-6.088, -11.814, -9.421], [-1.552, -7.554, -8.898], [-3.061, -1.408, -8.812], [-4.543, -7.552, -8.796], [-0.051, -1.422, -8.768], [-1.509, -11.637, -8.173], [-3.069, -5.53, -8.113], [-4.571, -11.654, -8.143], [-0.006, -5.545, -8.108], [-3.03, -7.365, -7.418], [-1.549, -1.227, -7.391], [-6.053, -7.359, -7.4], [-4.566, -1.243, -7.37], [-3.015, -9.311, -7.161], [-6.061, -9.295, -7.119], [-4.584, -3.16, -7.068], [-1.554, -3.142, -7.006], [-1.5, -10.311, -6.831], [-0.037, -4.189, -6.821], [-3.065, -4.194, -6.81], [-4.536, -10.297, -6.83], [-4.542, -7.046, -6.243], [-3.053, -0.856, -6.24], [-1.514, -7.058, -6.264], [-0.013, -0.866, -6.24], [-4.553, -10.743, -5.044], [-3.044, -4.643, -5.024], [-1.518, -10.748, -5.042], [-0.004, -4.637, -5.03], [-4.557, -7.505, -4.484], [-3.038, -1.377, -4.484], [-1.519, -7.505, -4.484], [0.0, -1.377, -4.484], [-4.557, -2.371, -4.196], [-3.038, -8.498, -4.196], [-1.519, -2.371, -4.196], [0.0, -8.498, -4.196], [-4.557, -4.28, -3.866], [-3.038, -10.408, -3.866], [-1.519, -4.28, -3.866], [0.0, -10.408, -3.866], [-4.557, -6.171, -3.178], [-3.038, -0.043, -3.178], [-1.519, -6.171, -3.178], [0.0, -0.043, -3.178], [-4.557, -10.242, -2.462], [-3.038, -4.115, -2.462], [-1.519, -10.242, -2.462], [0.0, -4.115, -2.462], [-4.557, -12.133, -1.775], [-3.038, -6.005, -1.775], [-1.519, -12.133, -1.775], [0.0, -6.005, -1.775], [-4.557, -1.787, -1.445], [-3.038, -7.915, -1.445], [-1.519, -1.787, -1.445], [0.0, -7.915, -1.445], [-4.557, -8.908, -1.156], [-3.038, -2.78, -1.156], [-1.519, -8.908, -1.156], [0.0, -2.78, -1.156], [-4.557, -5.652, -0.616], [-3.038, -11.78, -0.616], [-1.519, -5.652, -0.616], [0.0, -11.78, -0.616], [-4.557, -9.376, 0.616], [-3.038, -3.248, 0.616], [-1.519, -9.376, 0.616], [0.0, -3.248, 0.616], [-4.557, -6.119, 1.156], [-3.038, -12.247, 1.156], [-1.519, -6.119, 1.156], [0.0, -12.247, 1.156], [-4.557, -0.985, 1.445], [-3.038, -7.113, 1.445], [-1.519, -0.985, 1.445], [0.0, -7.113, 1.445], [-4.557, -2.894, 1.775], [-3.038, -9.022, 1.775], [-1.519, -2.894, 1.775], [0.0, -9.022, 1.775], [-4.557, -4.785, 2.462], [-3.038, -10.913, 2.462], [-1.519, -4.785, 2.462], [0.0, -10.913, 2.462], [-4.557, -8.857, 3.178], [-3.038, -2.729, 3.178], [-1.519, -8.857, 3.178], [0.0, -2.729, 3.178], [-4.557, -10.747, 3.866], [-3.038, -4.619, 3.866], [-1.519, -10.747, 3.866], [0.0, -4.619, 3.866], [-4.557, -0.401, 4.196], [-3.038, -6.529, 4.196], [-1.519, -0.401, 4.196], [0.0, -6.529, 4.196], [-4.557, -7.522, 4.484], [-3.038, -1.394, 4.484], [-1.519, -7.522, 4.484], [0.0, -1.394, 4.484], [-4.552, -4.278, 5.044], [-3.039, -10.397, 5.036], [-1.516, -4.261, 5.027], [-0.005, -10.402, 5.028], [-4.538, -8.009, 6.234], [-3.039, -1.875, 6.264], [-1.512, -8.004, 6.246], [-0.013, -1.885, 6.246], [-0.025, -10.877, 6.802], [-1.498, -4.687, 6.813], [-3.055, -10.85, 6.82], [-4.53, -4.706, 6.845], [-4.571, -11.877, 7.07], [-3.003, -5.721, 7.098], [-6.064, -5.716, 7.095], [-1.544, -11.867, 7.105], [0.01, -7.634, 7.361], [-3.013, -7.648, 7.396], [-4.571, -1.55, 7.405], [-1.524, -1.548, 7.431], [0.002, -9.497, 8.073], [-4.536, -3.365, 8.15], [-1.497, -3.399, 8.168], [-3.04, -9.505, 8.15], [-4.531, -7.462, 8.728], [-0.007, -1.353, 8.79], [-1.499, -7.484, 8.833], [-2.995, -1.342, 8.886], [-4.58, -9.349, 9.328], [-0.069, -3.184, 9.638], [-3.145, -3.159, 9.71], [-1.315, -9.235, 9.795], [-4.488, -11.191, 9.68], [-3.112, -5.077, 9.815], [-6.008, -5.098, 9.827], [-1.529, -5.966, 9.911], [-1.378, -11.167, 9.795], [-2.929, -12.103, 9.978], [-5.965, -12.214, 9.998], [-4.552, -6.171, 10.058], [-5.744, -9.036, 10.767], [-4.688, -2.834, 10.838], [-1.614, -3.113, 10.9], [-2.379, -9.135, 11.32], [-1.386, -6.582, 11.593], [-4.223, -7.159, 11.542], [-6.107, -0.744, 11.608], [-3.308, -0.039, 11.728], [-2.736, -7.387, 12.567], [-5.217, -2.213, 12.55], [-5.266, -8.46, 12.532], [-1.677, -3.448, 12.753], [-1.68, -9.702, 12.931], [-4.003, -11.026, 13.015], [-0.47, -5.995, 13.024], [-4.076, -4.776, 13.084], [-0.39, -12.157, 13.129], [-2.822, -1.034, 13.13], [-5.944, -4.072, 14.231], [-5.87, -10.258, 14.282], [-3.5, -9.046, 14.298], [-3.484, -2.889, 14.324], [-0.999, -7.878, 14.324], [-2.262, -5.352, 14.359], [-4.685, -6.642, 14.37], [-1.014, -1.74, 14.414], [-2.205, -11.482, 14.485], [-4.669, -0.512, 14.508], [-2.84, -7.222, 15.793], [-0.422, -5.993, 15.811], [-1.653, -3.556, 15.84], [-5.278, -8.439, 15.834], [-4.092, -4.774, 15.845], [-1.638, -9.638, 15.847], [-5.283, -2.341, 15.876], [-4.071, -10.876, 15.868], [-0.406, -12.116, 15.902], [-2.836, -1.098, 15.907], [-4.673, -0.475, 17.356], [-2.238, -11.491, 17.341], [-5.889, -10.266, 17.328], [-3.464, -2.941, 17.331], [-1.028, -1.716, 17.347], [-4.671, -6.609, 17.313], [-2.241, -5.388, 17.306], [-5.897, -4.164, 17.32], [-3.461, -9.045, 17.321], [-1.028, -7.827, 17.315], [-0.422, -12.108, 18.796], [-4.066, -10.879, 18.795], [-1.636, -9.658, 18.793], [-5.285, -2.321, 18.791], [-2.853, -1.084, 18.793], [-0.416, -6.003, 18.775], [-4.067, -4.782, 18.778], [-1.64, -3.554, 18.783], [-5.28, -8.44, 18.789], [-2.849, -7.22, 18.776], [-4.677, -0.46, 20.253], [-2.246, -11.498, 20.263], [-5.891, -10.279, 20.261], [-3.466, -2.929, 20.228], [-1.034, -1.687, 20.24], [-4.666, -6.616, 20.248], [-2.242, -5.394, 20.246], [-5.894, -4.17, 20.237], [-3.457, -9.054, 20.253], [-1.022, -7.834, 20.251]]}}, {"contact_face": "(100)", "contact_strains_percent": [5.4, -5.1], "area_angstrom2": 55.9, "formula": "Al35Co28Ga48O82", "electron_barrier_eV": -0.02, "hole_barrier_eV": 4.21, "interface_energy_J_per_m2": -2.01, "k_mesh": [4, 4, 1], "largest_force_eV_per_angstrom": 0.103, "relaxation_settled": true, "thickest_mixed_layer_angstrom": 0.4, "contact_atoms": 63, "contact_atoms_over_3.6_angstrom_from_the_semiconductors": 35, "structure_from_the_learned_potential": {"lattice_angstrom": [[-1.519, 6.128, 0.0], [-9.115, 0.0, 0.0], [-0.488, 2.42, 37.438]], "species": ["Al", "Al", "Al", "Al", "Al", "Al", "Al", "Co", "Co", "Co", "Co", "Co", "Co", "Co", "Al", "Al", "Al", "Al", "O", "O", "Al", "Al", "Al", "O", "O", "O", "O", "O", "O", "Ga", "Ga", "Ga", "O", "O", "O", "Ga", "Ga", "Ga", "O", "O", "O", "O", "O", "O", "Ga", "Ga", "Ga", "O", "O", "O", "Ga", "Ga", "Ga", "O", "O", "O", "O", "O", "O", "Ga", "Ga", "Ga", "O", "O", "O", "Ga", "Ga", "Ga", "O", "O", "O", "O", "O", "O", "Ga", "Ga", "Ga", "O", "O", "O", "Ga", "Ga", "Ga", "O", "O", "O", "O", "O", "O", "Ga", "Ga", "Ga", "O", "O", "O", "Ga", "Ga", "Ga", "O", "O", "O", "O", "O", "O", "Ga", "Ga", "Ga", "O", "O", "O", "Ga", "Ga", "Ga", "O", "O", "O", "O", "O", "O", "Ga", "Ga", "Ga", "O", "O", "O", "Ga", "Ga", "Ga", "O", "O", "O", "O", "O", "O", "Ga", "Ga", "Ga", "O", "O", "O", "Ga", "Ga", "Ga", "O", "O", "O", "O", "O", "O", "Al", "Al", "Al", "O", "O", "Al", "Al", "Al", "Al", "Co", "Co", "Co", "Co", "Co", "Co", "Co", "Al", "Al", "Al", "Al", "Al", "Al", "Al", "Co", "Co", "Co", "Co", "Co", "Co", "Co", "Al", "Al", "Al", "Al", "Al", "Al", "Al", "Co", "Co", "Co", "Co", "Co", "Co", "Co"], "cartesian_positions_angstrom": [[-4.198, 3.97, -15.912], [-2.054, 0.456, -15.909], [-1.385, 3.12, -15.903], [-9.813, 5.746, -15.874], [-7.645, 2.214, -15.859], [-4.91, 1.308, -15.85], [-6.988, 4.828, -15.835], [-9.431, 1.354, -14.614], [-3.147, 2.178, -14.584], [-8.788, 4.036, -14.564], [-2.469, 4.935, -14.5], [-5.894, 3.037, -14.439], [-5.285, 5.699, -14.434], [-6.588, 0.402, -14.269], [-4.074, 3.97, -13.244], [-1.448, 3.081, -13.135], [-7.736, 2.311, -13.066], [-4.726, 1.236, -12.848], [-9.425, 1.657, -12.614], [-2.902, 1.861, -12.586], [-1.674, 0.411, -12.538], [-6.254, 4.834, -12.339], [-9.087, 5.189, -12.282], [-7.668, 3.845, -11.73], [-1.308, 4.084, -11.669], [-4.791, 4.006, -11.615], [-4.762, 0.201, -11.186], [-7.614, 0.084, -10.791], [-1.603, 0.091, -10.768], [-1.522, 3.31, -10.026], [-4.573, 3.292, -9.957], [-7.631, 3.224, -9.939], [-6.088, 2.27, -9.901], [-3.049, 2.317, -9.891], [-9.152, 2.261, -9.822], [-6.107, 0.389, -9.626], [-9.139, 0.36, -9.61], [-2.986, 0.44, -9.491], [-7.562, 4.697, -8.865], [-1.543, 4.688, -8.809], [-4.596, 4.71, -8.812], [-4.553, 0.622, -8.247], [-7.592, 0.596, -8.157], [-1.526, 0.61, -8.127], [-6.078, 4.859, -7.401], [-9.12, 4.888, -7.386], [-3.038, 4.872, -7.37], [-6.081, 2.925, -7.187], [-3.047, 2.939, -7.17], [-9.101, 2.958, -7.158], [-4.562, 1.927, -6.829], [-7.598, 1.923, -6.813], [-1.512, 1.963, -6.806], [-1.521, 5.231, -6.259], [-7.585, 5.232, -6.279], [-4.569, 5.231, -6.268], [-7.596, 1.48, -5.053], [-4.559, 1.48, -5.066], [-1.519, 1.49, -5.054], [-1.519, 4.751, -4.484], [-7.596, 4.751, -4.484], [-4.557, 4.751, -4.484], [-9.115, 3.757, -4.196], [-6.076, 3.757, -4.196], [-3.038, 3.757, -4.196], [-9.115, 1.848, -3.866], [-6.076, 1.848, -3.866], [-3.038, 1.848, -3.866], [-1.519, 6.085, -3.178], [-7.596, 6.085, -3.178], [-4.557, 6.085, -3.178], [-7.596, 2.013, -2.462], [-4.557, 2.013, -2.462], [-1.519, 2.013, -2.462], [-7.596, 0.123, -1.775], [-4.557, 0.123, -1.775], [-1.519, 0.123, -1.775], [-9.115, 4.341, -1.445], [-6.076, 4.341, -1.445], [-3.038, 4.341, -1.445], [-7.596, 3.348, -1.156], [-4.557, 3.348, -1.156], [-1.519, 3.348, -1.156], [-9.115, 0.476, -0.616], [-6.076, 0.476, -0.616], [-3.038, 0.476, -0.616], [-7.596, 2.88, 0.616], [-4.557, 2.88, 0.616], [-1.519, 2.88, 0.616], [-9.115, 0.008, 1.156], [-6.076, 0.008, 1.156], [-3.038, 0.008, 1.156], [-9.115, 5.143, 1.445], [-6.076, 5.143, 1.445], [-3.038, 5.143, 1.445], [-9.115, 3.233, 1.775], [-6.076, 3.233, 1.775], [-3.038, 3.233, 1.775], [-9.115, 1.343, 2.462], [-6.076, 1.343, 2.462], [-3.038, 1.343, 2.462], [-7.596, 3.399, 3.178], [-4.557, 3.399, 3.178], [-1.519, 3.399, 3.178], [-7.596, 1.509, 3.866], [-4.557, 1.509, 3.866], [-1.519, 1.509, 3.866], [-9.115, 5.727, 4.196], [-6.076, 5.727, 4.196], [-3.038, 5.727, 4.196], [-7.596, 4.734, 4.484], [-4.557, 4.734, 4.484], [-1.519, 4.734, 4.484], [-9.113, 1.876, 5.068], [-6.076, 1.876, 5.054], [-3.039, 1.866, 5.054], [-7.607, 4.253, 6.28], [-4.557, 4.255, 6.26], [-1.507, 4.255, 6.269], [-3.045, 1.393, 6.805], [-6.073, 1.436, 6.815], [-9.108, 1.431, 6.83], [-4.57, 0.398, 7.157], [-1.509, 0.419, 7.171], [-7.59, 0.432, 7.187], [-3.039, 4.614, 7.369], [-6.072, 4.597, 7.387], [-9.113, 4.627, 7.402], [-3.031, 2.748, 8.124], [-6.079, 2.762, 8.158], [-9.119, 2.735, 8.248], [-4.531, 4.798, 8.808], [-1.481, 4.775, 8.812], [-7.628, 4.788, 8.868], [-1.574, 2.914, 9.485], [-4.533, 2.997, 9.61], [-7.565, 2.968, 9.633], [-4.517, 1.096, 9.82], [-1.504, 1.039, 9.894], [-7.583, 1.087, 9.903], [-6.039, 0.134, 9.941], [-9.096, 0.062, 9.962], [-3.032, 0.048, 10.025], [-2.951, 3.266, 10.765], [-6.055, 3.27, 10.793], [-8.899, 3.154, 11.196], [-10.39, 5.474, 11.618], [-4.764, 5.401, 11.668], [-7.515, 5.641, 11.73], [-6.093, 4.295, 12.283], [-8.924, 4.648, 12.343], [-2.879, 2.945, 12.535], [-1.646, 1.502, 12.592], [-4.238, 1.698, 12.614], [-8.935, 2.114, 12.847], [-5.924, 1.035, 13.063], [-3.1, 0.272, 13.133], [-1.991, 5.506, 13.247], [-7.08, 2.95, 14.27], [-9.898, 3.779, 14.44], [-7.768, 0.311, 14.44], [-3.6, 4.546, 14.499], [-6.396, 5.444, 14.562], [-1.4, 1.171, 14.585], [-4.234, 1.998, 14.613], [-8.194, 4.65, 15.837], [-8.75, 2.042, 15.852], [-6.018, 1.138, 15.859], [-5.369, 3.734, 15.875], [-3.163, 0.231, 15.902], [-2.493, 2.895, 15.909], [-1.869, 5.508, 15.914], [-4.266, 2.012, 17.3], [-7.083, 2.896, 17.317], [-9.882, 3.761, 17.324], [-3.611, 4.629, 17.337], [-6.439, 5.502, 17.326], [-7.719, 0.264, 17.31], [-1.412, 1.136, 17.294], [-3.172, 0.263, 18.713], [-5.987, 1.131, 18.712], [-8.806, 2.009, 18.715], [-2.518, 2.886, 18.719], [-5.345, 3.762, 18.724], [-8.164, 4.64, 18.727], [-1.864, 5.509, 18.726], [-4.268, 2.009, 20.116], [-7.066, 2.875, 20.123], [-9.885, 3.759, 20.138], [-3.624, 4.635, 20.144], [-6.431, 5.506, 20.129], [-7.711, 0.268, 20.115], [-1.424, 1.142, 20.102]]}, "structure_relaxed_in_r2scan": {"lattice_angstrom": [[-1.519, 6.128, 0.0], [-9.115, 0.0, 0.0], [-0.557, 2.299, 37.529]], "species": ["Al", "Al", "Al", "Al", "Al", "Al", "Al", "Co", "Co", "Co", "Co", "Co", "Co", "Co", "Al", "Al", "Al", "Al", "O", "O", "Al", "Al", "Al", "O", "O", "O", "O", "O", "O", "Ga", "Ga", "Ga", "O", "O", "O", "Ga", "Ga", "Ga", "O", "O", "O", "O", "O", "O", "Ga", "Ga", "Ga", "O", "O", "O", "Ga", "Ga", "Ga", "O", "O", "O", "O", "O", "O", "Ga", "Ga", "Ga", "O", "O", "O", "Ga", "Ga", "Ga", "O", "O", "O", "O", "O", "O", "Ga", "Ga", "Ga", "O", "O", "O", "Ga", "Ga", "Ga", "O", "O", "O", "O", "O", "O", "Ga", "Ga", "Ga", "O", "O", "O", "Ga", "Ga", "Ga", "O", "O", "O", "O", "O", "O", "Ga", "Ga", "Ga", "O", "O", "O", "Ga", "Ga", "Ga", "O", "O", "O", "O", "O", "O", "Ga", "Ga", "Ga", "O", "O", "O", "Ga", "Ga", "Ga", "O", "O", "O", "O", "O", "O", "Ga", "Ga", "Ga", "O", "O", "O", "Ga", "Ga", "Ga", "O", "O", "O", "O", "O", "O", "Al", "Al", "Al", "O", "O", "Al", "Al", "Al", "Al", "Co", "Co", "Co", "Co", "Co", "Co", "Co", "Al", "Al", "Al", "Al", "Al", "Al", "Al", "Co", "Co", "Co", "Co", "Co", "Co", "Co", "Al", "Al", "Al", "Al", "Al", "Al", "Al", "Co", "Co", "Co", "Co", "Co", "Co", "Co"], "cartesian_positions_angstrom": [[-4.154, 4.044, -15.946], [-2.013, 0.517, -15.941], [-1.334, 3.204, -15.944], [-9.787, 5.814, -15.919], [-7.609, 2.292, -15.887], [-4.877, 1.379, -15.898], [-6.96, 4.9, -15.864], [-9.392, 1.424, -14.648], [-3.073, 2.255, -14.647], [-8.762, 4.113, -14.572], [-2.429, 5.004, -14.517], [-5.846, 3.104, -14.486], [-5.258, 5.764, -14.448], [-6.603, 0.467, -14.284], [-4.052, 4.048, -13.274], [-1.414, 3.151, -13.159], [-7.726, 2.446, -13.128], [-4.706, 1.388, -13.145], [-9.397, 1.708, -12.652], [-2.88, 1.898, -12.633], [-1.642, 0.454, -12.579], [-6.164, 5.001, -12.236], [-9.047, 5.222, -12.289], [-7.588, 3.918, -11.727], [-1.258, 4.092, -11.654], [-4.718, 4.043, -11.623], [-4.623, 0.071, -10.812], [-7.584, 0.068, -10.747], [-1.572, 0.14, -10.783], [-1.504, 3.292, -10.035], [-4.55, 3.286, -9.987], [-7.603, 3.253, -9.966], [-6.073, 2.28, -9.868], [-3.033, 2.314, -9.844], [-9.114, 2.274, -9.798], [-6.1, 0.389, -9.563], [-9.144, 0.364, -9.628], [-3.065, 0.392, -9.604], [-7.596, 4.664, -8.79], [-1.54, 4.677, -8.8], [-4.578, 4.686, -8.789], [-4.565, 0.608, -8.153], [-7.589, 0.596, -8.125], [-1.534, 0.598, -8.137], [-6.079, 4.87, -7.394], [-9.125, 4.874, -7.393], [-3.045, 4.88, -7.4], [-6.082, 2.937, -7.115], [-3.046, 2.947, -7.104], [-9.119, 2.947, -7.094], [-4.56, 1.933, -6.817], [-7.603, 1.929, -6.812], [-1.526, 1.932, -6.823], [-1.526, 5.23, -6.248], [-7.596, 5.226, -6.25], [-4.565, 5.229, -6.248], [-7.596, 1.494, -5.029], [-4.559, 1.495, -5.034], [-1.521, 1.498, -5.035], [-1.519, 4.751, -4.484], [-7.596, 4.751, -4.484], [-4.557, 4.751, -4.484], [-9.115, 3.757, -4.196], [-6.076, 3.757, -4.196], [-3.038, 3.757, -4.196], [-9.115, 1.848, -3.866], [-6.076, 1.848, -3.866], [-3.038, 1.848, -3.866], [-1.519, 6.085, -3.178], [-7.596, 6.085, -3.178], [-4.557, 6.085, -3.178], [-7.596, 2.013, -2.462], [-4.557, 2.013, -2.462], [-1.519, 2.013, -2.462], [-7.596, 0.123, -1.775], [-4.557, 0.123, -1.775], [-1.519, 0.123, -1.775], [-9.115, 4.341, -1.445], [-6.076, 4.341, -1.445], [-3.038, 4.341, -1.445], [-7.596, 3.348, -1.156], [-4.557, 3.348, -1.156], [-1.519, 3.348, -1.156], [-9.115, 0.476, -0.616], [-6.076, 0.476, -0.616], [-3.038, 0.476, -0.616], [-7.596, 2.88, 0.616], [-4.557, 2.88, 0.616], [-1.519, 2.88, 0.616], [-9.115, 0.008, 1.156], [-6.076, 0.008, 1.156], [-3.038, 0.008, 1.156], [-9.115, 5.143, 1.445], [-6.076, 5.143, 1.445], [-3.038, 5.143, 1.445], [-9.115, 3.233, 1.775], [-6.076, 3.233, 1.775], [-3.038, 3.233, 1.775], [-9.115, 1.343, 2.462], [-6.076, 1.343, 2.462], [-3.038, 1.343, 2.462], [-7.596, 3.399, 3.178], [-4.557, 3.399, 3.178], [-1.519, 3.399, 3.178], [-7.596, 1.509, 3.866], [-4.557, 1.509, 3.866], [-1.519, 1.509, 3.866], [-9.115, 5.727, 4.196], [-6.076, 5.727, 4.196], [-3.038, 5.727, 4.196], [-7.596, 4.734, 4.484], [-4.557, 4.734, 4.484], [-1.519, 4.734, 4.484], [-9.112, 1.862, 5.034], [-6.076, 1.863, 5.029], [-3.036, 1.859, 5.035], [-7.592, 4.26, 6.25], [-4.548, 4.257, 6.249], [-1.508, 4.257, 6.248], [-3.028, 1.428, 6.824], [-6.065, 1.431, 6.812], [-9.108, 1.427, 6.818], [-4.549, 0.413, 7.094], [-1.508, 0.413, 7.104], [-7.586, 0.423, 7.115], [-3.027, 4.609, 7.4], [-6.062, 4.614, 7.392], [-9.108, 4.619, 7.394], [-3.016, 2.763, 8.136], [-6.077, 2.765, 8.124], [-9.101, 2.753, 8.154], [-4.53, 4.813, 8.798], [-1.491, 4.804, 8.788], [-7.588, 4.825, 8.789], [-1.481, 2.971, 9.604], [-4.516, 2.999, 9.628], [-7.56, 2.974, 9.563], [-4.547, 1.089, 9.796], [-1.514, 1.049, 9.842], [-7.588, 1.083, 9.866], [-6.058, 0.111, 9.963], [-9.111, 0.078, 9.983], [-3.042, 0.071, 10.032], [-2.974, 3.227, 10.781], [-6.076, 3.297, 10.747], [-9.036, 3.291, 10.814], [-10.46, 5.45, 11.619], [-4.804, 5.403, 11.652], [-7.588, 5.576, 11.724], [-6.131, 4.274, 12.288], [-9.012, 4.496, 12.234], [-2.9, 2.917, 12.578], [-1.662, 1.472, 12.628], [-4.259, 1.663, 12.648], [-8.95, 1.986, 13.139], [-5.93, 0.927, 13.124], [-3.127, 0.22, 13.155], [-2.008, 5.454, 13.27], [-7.053, 2.908, 14.28], [-9.916, 3.738, 14.444], [-7.81, 0.272, 14.481], [-3.63, 4.5, 14.513], [-6.413, 5.39, 14.57], [-1.467, 1.12, 14.643], [-4.263, 1.951, 14.643], [-8.215, 4.605, 15.859], [-8.778, 1.998, 15.893], [-6.047, 1.085, 15.883], [-5.387, 3.69, 15.915], [-3.206, 0.172, 15.94], [-2.527, 2.859, 15.937], [-1.905, 5.461, 15.942], [-4.299, 1.964, 17.342], [-7.107, 2.849, 17.346], [-9.907, 3.719, 17.348], [-3.639, 4.58, 17.37], [-6.472, 5.456, 17.363], [-7.75, 0.216, 17.343], [-1.451, 1.09, 17.338], [-3.202, 0.213, 18.758], [-6.021, 1.085, 18.757], [-8.836, 1.963, 18.753], [-2.548, 2.839, 18.762], [-5.376, 3.716, 18.77], [-8.191, 4.594, 18.766], [-1.894, 5.466, 18.766], [-4.305, 1.959, 20.176], [-7.105, 2.829, 20.178], [-9.912, 3.714, 20.181], [-3.646, 4.588, 20.186], [-6.462, 5.462, 20.18], [-7.74, 0.223, 20.161], [-1.458, 1.097, 20.154]]}}], "notes_on_the_results": {"notes": ["in cells 1, 2 and 3 the two interfaces together hold much more O than the semiconductor's formula gives, as the search could add and remove atoms; a real contact with less O to draw on could have another barrier", "at electron barriers under 0.31 eV the Fermi level is inside r²SCAN's own conduction band, whose electrons may hold the barrier up", "a negative interface energy may mean that the two crystals gain by reacting, or may come from where a free chemical potential was put in its range. The barrier is that of the arrangements found, and another search could give a different one", "the search could add or remove atoms at the chemical potentials given, as if from a reservoir, and the interface energy includes what that gained; had the two crystals been their only source, with pure elements left over, the same cells would give 1.07 J/m², or less if those elements reacted in turn", "the valence edge is the highest level on the k-mesh, without spin–orbit coupling, so the gap and the hole barrier may be a little over this method's converged values"]}, "run_times": ["structure search with the learned potential PET-MAD, 3 runs (193 to 258 atoms): 654 to 1,083 s each on 16 vCPUs (Intel Xeon).", "r²SCAN relaxation, 3 runs (193 to 258 atoms): 571 to 668 s each on 16 vCPUs (AMD EPYC, Intel Xeon).", "r²SCAN single point (249 atoms): 2,860 s on 16 vCPUs (AMD EPYC).", "r²SCAN single point, 2 runs (193 to 258 atoms): 319 to 335 s each on 16 vCPUs (AMD EPYC)."]}